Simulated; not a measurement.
{"formula": "TaC", "space_group": "Fm-3m", "property": "dilute substitutional solute", "of": {"solute": "W"}, "method": {"name": "r²SCAN supercell, relaxed in a fixed cell and corrected for its strain", "program": "dft", "known_error": "In pure non-magnetic metals, plain r²SCAN missed 22 measured heats of solution by 0.13 eV on average and up to 0.5, 32 changes of volume by 0.6 Å³ and up to 3.8, with transition metals' the worst, and 18 bindings with a vacancy by 0.07 eV and up to 0.2, and all three heats at saturation were 0.3 to 0.7 eV too high; no compound was checked."}, "notes": ["One atom of W took the place of one of Ta or C in a supercell of 54 atoms that repeats every 9.5 Å, and the atoms were relaxed in the fixed cell. Each of two unlike sites was calculated.", "No site between the atoms was calculated. Each relaxation kept its starting symmetry, so a lower form with less would have been missed. Zero-point motion and the entropy of vibrations are left out.", "The values leave out spin–orbit coupling."], "values": {"replaces": "Ta", "heat_of_solution_from_its_element_eV": 0.46, "chemical_potential_of_the_replaced_atom_for_that_heat_from_its_element_eV": -1.38, "heat_of_solution_at_saturation_eV": 0.81, "change_of_volume_Å3_per_solute_atom": -1.6, "strongest_binding_with_a_neighbouring_vacancy_that_is_not_rare_at_that_chemical_potential_eV": 0.2, "that_vacancy_is_of": "C"}, "structure": {"cell": {"a": 4.462}, "sites": [["Ta", "4a", 0, 0, 0], ["C", "4b", 0.5, 0.5, 0.5]], "relaxed_in": "r²SCAN", "starting_structure": "a measured one from the Crystallography Open Database"}, "ground_state": {"method": "r²SCAN", "program": "dft", "energy_above_hull_meV_per_atom": 0, "magnetic_order": "none"}, "notes_on_the_results": {"notes": ["Its heat of solution on Ta is 0.46 eV, counted from bcc W (space group Im-3m). That is for the growth of the host that favours the solute most, with a chemical potential, counted from the element at 0 K, of −1.38 eV for Ta, in equilibrium with elemental C. It would be 10.01 eV on C, in the growth that favours each. So those differences aren't site preferences. In a growth in which the host is poorest in Ta, the W prefers the site of Ta to that of C by 9.91 eV. In a growth in which the host is poorest in C, the W prefers the site of Ta to that of C by 9.19 eV. At saturation the heat on Ta is 0.81 eV, with chemical potentials, counted from the elements at 0 K, of −0.35 eV for W and −1.38 eV for Ta, in equilibrium with solid WC from the Materials Project. The higher that is, the less dissolves.", "Relaxing moves the nearest atoms: 6 C by under 0.01 Å on average. By the cell's stress and the host's bulk modulus, each atom of W would shrink the crystal by 1.6 Å³, or 14% of a mean atom's volume. The W has next to no moment.", "Its binding energy with a vacancy of C at 2.23 Å is 0.20 eV, so they attract. There the W, which is on Ta, moves 0.08 Å towards the empty site. With other neighbours it is 0.01 eV for Ta at 3.16 Å. Each is counted from the solute and the vacancy in cells of their own, with every cell corrected for its strain. A lone vacancy takes 0.65 eV on C and 1.86 eV on Ta, in the growth for which the heat of solution is given. A kind that takes over 0.3 eV more than the cheapest is rare, and its binding doesn't count."]}, "run_times": {"this_property": ["Choice of a supercell: 5 s on 16 vCPUs (Intel Xeon).", "r²SCAN single point, 3 runs (2 atoms, 18×18×18 k-mesh): 5 to 10 s each on 4 vCPUs (Intel Xeon), summing to 22 s.", "r²SCAN single point, 19 runs: from 10 s (54 atoms, 3×3×3 k-mesh, spin-polarised) to 76 s (53 atoms, 6×6×6 k-mesh) on 16 vCPUs, summing to 9.5 min.", "r²SCAN relaxation in a fixed cell, 12 runs (3×3×3 k-mesh): from 7 s (54 atoms, 5 steps) to 48 s (53 atoms, 11 steps) on 16 vCPUs, summing to 4.0 min.", "Together these used 3.7 vCPU-hours.", "Its runs, timed or not, include those on the perfect crystal, but not any shared ones behind its elements' energies and its competing phases."]}}